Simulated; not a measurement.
{"formula": "AuSbO3", "space_group": "C2/m", "property": "optical response and colour of a metal", "method": {"name": "r²SCAN", "program": "dft", "known_error": "In our tests on 21 metals, its reflectance near 633 nm missed the measured one by 4 percentage points in the median, but by 19 to 28 in copper, TiN and AuAl₂, and in an earlier test by 38 in VN."}, "notes": ["The spectrum is that of independent particles, without local fields or spin–orbit coupling. The free electrons' damping isn't calculated, but taken as 0.1 eV. The transitions between bands are smeared by 0.1 eV, and their lifetimes, which would smooth peaks and dips, are left out.", "A reflectance is a flat surface's at normal incidence, and the colour is that of its mirror reflection in daylight. They and ε are means over polarisations. The film is free-standing and has that mean ε, and the sunlight is AM1.5G. The sphere is far smaller than the wavelength, and a value for a range is a mean over photon energy.", "r²SCAN puts the filled d bands of Au too high, so any transitions from them begin too low, in a true metal by some tenths of an eV."], "caution": "The crystal's structure or ground state is in some doubt; see the notes after the results.", "structure": {"cell": {"a": 5.394, "b": 9.218, "c": 6.471, "beta": 105.76}, "sites": [["Au", "4g", 0, 0.1813, 0], ["Sb", "4h", 0, 0.34, 0.5], ["O", "4i", 0.4458, 0, 0.6832], ["O", "8j", 0.1294, 0.1893, 0.329]], "relaxed_in": "r²SCAN", "starting_structure": "a calculated one from the Open Quantum Materials Database"}, "values": {"unscreened_plasma_energy_of_free_electrons_eV": null, "polarisation_of_plasmon_and_onset": "none, as they are those of the mean ε", "lowest_plasmon_eV": null, "interband_onset_eV": null, "reflectance_percent": {"450 nm": 17, "550 nm": 15, "633 nm": 15, "650 nm": 14}, "permittivity_at_633_nm": {"ε1": 5.0, "ε2": 0.12}, "interband_ε2": {"0.5 eV": 0.46, "0.75 eV": 0.22, "1 eV": 0.15, "1.25 eV": 0.12, "1.5 eV": 0.1, "2 eV": 0.12, "3 eV": 0.42, "5 eV": 4.6}, "colour_CIELAB": {"L*": 46, "a*": 0, "b*": -3, "C*": 3}, "sunlight_absorbed_by_an_opaque_piece_percent": 86, "daylight_through_a_10_nm_film_percent": 93, "width_of_hyperbolic_range_eV": 0.0, "absorption_of_a_small_sphere_in_water_um2_per_um3": {"400 to 700 nm": 0.67, "700 to 1350 nm": 0.26}, "mean_interband_ε2_from_800_to_2500_nm": 0.18}, "ground_state": {"method": "r²SCAN", "program": "dft", "energy_above_hull_meV_per_atom": 40, "magnetic_order": "none"}, "notes_on_the_results": {"notes": ["In this method it is a semimetal, whose few free carriers depend on how the Fermi level is smeared. Their plasma energy comes out about 0.4 eV (0.4 at 41° from c, 0.4 at 25° from a and 0.3 along b), which is too rough to count as a value, and the plasmon gets none either.", "Up to 8 eV, the mean ε₂ of the transitions between bands has a local peak of 5.2 at 5.6 eV. It is already over 1 at 0.3 eV, the lowest energy that is looked at, so no onset is given. But it falls under 1 higher up. Counting only energies below 5 eV, it stays there longest from 0.36 eV, and that stretch ends at 3.60 eV.", "The absorption of a small sphere of it in water has no strong, clear peak between 0.5 and 5 eV, but rises to 22 μm² per μm³ by 5 eV. The sphere's plasmon needs ε₁ near −3.5 and a small ε₂.", "The remaining notes are on the crystal's structure and ground state.", "The ground state's bands, in r²SCAN, touch or overlap only slightly, and that functional can close a real gap."]}, "run_times": {"this_property": ["r²SCAN single point with independent-particle optics (10 atoms, 384 k-points, 48 empty bands): 35 min on 4 vCPUs (AMD EPYC)."]}}